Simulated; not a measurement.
{"material": "amorphous SiO₂/largely crystalline HfO₂ with an oxide layer of 50% B and 50% Ca, at 10.9×10¹⁴ cations/cm²", "family": "thinner and thicker dipole layers between amorphous silica and largely crystalline hafnia", "design": {"dopant": "B", "codopant": "Ca", "share": 50, "cations": 12}, "added_cations_1e14_per_cm2": {"B": 5.44, "Ca": 5.44}, "method": "Learned potentials made this structure. NEP89 quenched the two films, and PET-MAD relaxed them, and then, with every mass set to 25 u, melted the middle of the stack at 5000 K, held it at 3200 K for 4.5 ps, cooled it to 1400 K in 9 ps and then to 100 K, and relaxed it. r²SCAN at 500 eV (PAW, Γ point, dipole correction) then relaxed it for up to 12 steps, towards 0.12 eV/Å. Atoms tagged 0 stayed where the potentials put them, and those tagged 2 moved as one body. The undoped stacks' and crystalline oxides' values were calculated beforehand in the DFT code, with the same PAW files. A threshold shift is the vacuum step of a blank, which is the same stack with a layer of HfO₂, less this stack's. The blank's layer has as many cations as this one. What HSE06 adds to the blank is taken from a blank with eight. No cell was tested for whether bonds still join the silica to the hafnia.", "check_against_measurements": "At this dose the method failed its check. With La, Al and Y, mean shifts from the blank were 0.37 V off, where predicting no shift gives 0.29, though the three came out in the measured order. From the stack with no layer, which wasn't the check's zero, they were 0.20 V off. The measured values were interpolated or scaled from other doses, and the other elements and quantities are unchecked at this one. No measured shift was compared for B. No measured shift was compared for Ca.", "limits": "There is no silicon channel, gate metal or fixed charge, and the layer was put at the interface by hand. The potentials have no explicit long-range electrostatics. PET-MAD's energies favour large dipoles more than r²SCAN's do, so it probably exaggerates differences between layers. The slab's free faces can set its gap. The melt's height is fixed by an assumed volume for each oxide, which the added thickness mostly repeats.", "note": "This is one small glass. Its step scatters from glass to glass by 0.6 to 1.2 V, depending on the layer, so only the mean of many is a prediction. A state's shares are as the DFT code divides it among the atoms, and another division would give other shares.", "zero_of_the_shifts": "The blank only adds HfO₂ to HfO₂, which should shift nothing, yet its vacuum step lies 0.41 ± 0.05 V from that of the stack with no layer, for an unknown cause. So the zero of these shifts is unsure by about that much, and those from the blank were mostly more negative than the measured ones.", "threshold_shift_of_all_cells_V": {"mean": -0.853, "standard_error": 0.074, "cells": 128, "mean_from_the_stack_with_no_layer": -0.443}, "r2SCAN": {"vacuum_step_hafnia_less_silica_eV": -1.661, "slab_gap_eV": 4.518, "highest_filled_state_shares": {"Si": 0.04, "O": 0.94, "Hf": 0.0, "B": 0.0, "Ca": 0.02}, "lowest_empty_state_shares": {"Si": 0.0, "O": 0.41, "Hf": 0.59, "B": 0.0, "Ca": 0.0}, "threshold_shift_V": -0.9, "largest_force_left_eV_per_angstrom": 0.053, "dopants": {"B": {"effective_coordination_number": 2.77, "oxygen_bond_angstrom": 1.351, "share_of_its_oxygens_on_Si": 0.25, "share_of_its_oxygens_on_Hf": 0.38}, "Ca": {"effective_coordination_number": 4.67, "oxygen_bond_angstrom": 2.345, "share_of_its_oxygens_on_Si": 0.27, "share_of_its_oxygens_on_Hf": 0.5}}, "Si_O_Si_bridges": 44, "oxygens_on_one_Si": 8, "O_O_bonds": 0}, "structure_from_the_learned_potentials": {"cell_angstrom": [10.5, 10.5, 30.0], "elements": "Si O O O O O Si Si Si O O Si O O O O Si O Si O O Si Si O O O Si O O Si O O Si Si O Si O Si O O Si Si Si O O O O O Si O O O O O O O O O Si O O O Si O Si O Si O O O Si O Hf Hf Hf O O O O O O O O O O O O Hf Hf Hf O O Hf Hf Hf O Hf Hf O Hf Hf O O O O O Hf O O O Hf Hf O Hf O O O Hf O Hf O O O O O O O O Hf O O O O O O Hf Hf Hf O Hf O O O O B Ca O Ca O O O Ca Ca O Ca B O O O B O O O B B Ca O B O O O", "tags": "111000101110100101011000000101000111100011001001010100101011011010010101222211222112211111121122212121211122111121112212211112222212212122211122111111111111111111111111111", "positions_angstrom": [[9.612, 5.939, 11.264], [9.139, 5.067, 9.984], [4.556, 9.954, 10.155], [1.648, 9.165, 5.805], [3.771, 7.743, 5.427], [7.476, 1.032, 6.068], [2.885, 2.41, 12.263], [8.667, 5.42, 8.481], [7.685, 4.872, 13.547], [1.895, 1.15, 12.432], [5.905, 3.927, 11.033], [5.131, 8.196, 6.214], [0.201, 9.812, 12.796], [7.151, 5.95, 8.361], [3.136, 3.356, 7.37], [6.132, 6.67, 10.93], [9.757, 3.975, 6.458], [8.937, 5.265, 12.59], [4.71, 3.02, 7.342], [1.902, 3.681, 12.069], [2.015, 4.387, 9.531], [0.182, 9.459, 6.421], [2.316, 7.725, 6.123], [6.136, 0.165, 8.09], [9.752, 8.157, 6.083], [8.655, 4.036, 7.647], [6.038, 0.501, 6.53], [2.053, 9.594, 10.768], [9.465, 2.635, 5.653], [2.133, 4.943, 11.068], [4.958, 1.707, 6.404], [1.26, 6.576, 5.704], [10.224, 6.617, 6.268], [3.544, 8.972, 10.984], [3.899, 2.177, 11.044], [5.359, 2.522, 10.426], [7.063, 8.52, 12.695], [5.891, 5.716, 7.372], [1.317, 1.88, 8.672], [0.708, 3.971, 7.176], [6.044, 10.325, 9.678], [5.4, 5.374, 11.619], [0.189, 0.71, 8.83], [9.818, 6.382, 7.84], [3.904, 2.722, 13.495], [0.458, 9.828, 7.997], [9.933, 0.17, 5.705], [6.374, 1.236, 10.508], [9.016, 1.282, 6.421], [2.158, 7.011, 17.385], [6.062, 6.858, 6.198], [10.483, 0.528, 10.442], [9.345, 1.273, 8.042], [4.539, 5.926, 8.264], [3.517, 7.602, 10.08], [2.402, 7.455, 7.733], [8.811, 7.366, 11.075], [9.585, 5.311, 5.53], [1.03, 10.486, 11.615], [3.728, 5.374, 11.481], [4.741, 8.423, 7.785], [3.891, 8.768, 12.505], [6.847, 2.08, 14.442], [5.104, 2.772, 8.886], [7.222, 7.882, 11.238], [5.697, 9.625, 5.707], [1.774, 3.389, 8.241], [0.784, 5.911, 11.329], [5.662, 4.224, 6.772], [6.175, 5.369, 13.102], [3.788, 7.325, 8.54], [7.059, 9.119, 10.134], [4.299, 4.498, 24.133], [7.799, 9.75, 24.152], [6.049, 1.833, 23.037], [7.799, 0.718, 22.759], [2.426, 7.357, 20.746], [6.574, 0.757, 13.649], [6.05, 8.456, 24.521], [4.3, 3.245, 22.548], [7.802, 8.499, 22.566], [7.756, 4.915, 18.854], [4.41, 7.417, 19.0], [6.047, 5.645, 24.566], [6.046, 0.399, 24.573], [4.402, 2.162, 18.912], [6.065, 2.088, 20.926], [2.718, 6.114, 19.123], [4.308, 8.796, 20.433], [6.033, 6.13, 19.263], [6.102, 7.363, 20.922], [4.299, 0.717, 22.751], [9.486, 6.107, 19.101], [0.817, 3.646, 20.469], [4.298, 9.752, 24.148], [0.798, 0.719, 22.752], [0.799, 4.499, 24.139], [7.787, 3.527, 20.456], [4.301, 8.497, 22.565], [6.039, 0.858, 19.318], [7.797, 4.497, 24.137], [9.518, 4.126, 16.247], [2.549, 0.402, 24.569], [7.746, 1.787, 15.806], [0.313, 7.752, 18.658], [2.578, 4.637, 20.658], [2.55, 7.088, 23.046], [9.545, 3.206, 24.512], [7.815, 10.203, 18.767], [9.461, 2.12, 20.85], [4.292, 3.502, 20.421], [0.742, 8.829, 20.439], [9.552, 8.458, 24.522], [7.812, 8.772, 20.44], [7.608, 2.263, 18.848], [5.553, 2.81, 15.19], [7.799, 5.973, 22.753], [9.548, 1.836, 23.041], [2.559, 9.866, 20.652], [9.55, 7.089, 23.047], [2.551, 5.646, 24.566], [9.493, 9.917, 20.687], [7.756, 7.474, 18.888], [9.56, 7.345, 20.838], [2.59, 2.098, 20.863], [2.55, 3.206, 24.504], [0.794, 3.246, 22.555], [9.55, 0.401, 24.573], [2.549, 1.835, 23.035], [7.798, 3.246, 22.552], [4.331, 4.907, 18.854], [9.549, 5.646, 24.567], [0.8, 5.97, 22.752], [0.826, 5.07, 18.838], [0.799, 8.496, 22.565], [9.56, 0.917, 19.18], [0.799, 9.752, 24.148], [6.05, 7.088, 23.045], [6.048, 3.204, 24.506], [2.59, 0.851, 19.182], [0.797, 2.321, 18.991], [6.043, 4.638, 20.692], [4.3, 5.971, 22.748], [2.549, 8.458, 24.519], [8.896, 0.985, 16.008], [0.845, 3.066, 16.938], [4.352, 10.199, 18.892], [5.277, 9.395, 14.025], [9.161, 10.45, 15.177], [9.677, 1.274, 17.088], [9.2, 6.381, 16.916], [1.175, 9.909, 14.883], [8.486, 10.199, 12.918], [0.77, 10.307, 19.011], [8.756, 8.651, 16.87], [1.038, 7.761, 17.384], [6.512, 8.17, 15.848], [6.087, 9.895, 20.716], [9.529, 4.658, 20.609], [3.067, 1.138, 16.052], [8.018, 5.505, 15.023], [3.271, 2.541, 15.774], [3.474, 0.184, 15.211], [4.227, 2.702, 14.798], [9.03, 5.359, 16.037], [7.225, 3.694, 17.024], [0.517, 8.499, 16.398], [6.279, 7.055, 16.383], [7.642, 3.238, 13.63], [2.221, 0.98, 17.102], [6.041, 5.987, 17.02]]}, "structure_after_r2SCAN": {"cell_angstrom": [10.5, 10.5, 30.0], "elements": "Si O O O O O Si Si Si O O Si O O O O Si O Si O O Si Si O O O Si O O Si O O Si Si O Si O Si O O Si Si Si O O O O O Si O O O O O O O O O Si O O O Si O Si O Si O O O Si O Hf Hf Hf O O O O O O O O O O O O Hf Hf Hf O O Hf Hf Hf O Hf Hf O Hf Hf O O O O O Hf O O O Hf Hf O Hf O O O Hf O Hf O O O O O O O O Hf O O O O O O Hf Hf Hf O Hf O O O O B Ca O Ca O O O Ca Ca O Ca B O O O B O O O B B Ca O B O O O", "tags": "111000101110100101011000000101000111100011001001010100101011011010010101222211222112211111121122212121211122111121112212211112222212212122211122111111111111111111111111111", "positions_angstrom": [[9.498, 5.89, 11.284], [9.104, 5.032, 9.978], [4.453, 9.946, 10.102], [1.648, 9.165, 5.805], [3.771, 7.743, 5.427], [7.476, 1.032, 6.068], [2.755, 2.349, 12.201], [8.667, 5.42, 8.481], [7.495, 4.805, 13.504], [1.79, 1.08, 12.399], [5.772, 3.878, 11.074], [5.131, 8.196, 6.214], [0.071, 9.753, 12.76], [7.151, 5.95, 8.361], [3.136, 3.356, 7.37], [6.02, 6.6, 10.912], [9.757, 3.975, 6.458], [8.765, 5.175, 12.559], [4.71, 3.02, 7.342], [1.761, 3.608, 12.007], [1.959, 4.403, 9.52], [0.182, 9.459, 6.421], [2.316, 7.725, 6.123], [6.136, 0.165, 8.09], [9.752, 8.157, 6.083], [8.655, 4.036, 7.647], [6.038, 0.501, 6.53], [1.95, 9.543, 10.731], [9.465, 2.635, 5.653], [2.013, 4.912, 11.072], [4.958, 1.707, 6.404], [1.26, 6.576, 5.704], [10.224, 6.617, 6.268], [3.455, 8.96, 10.946], [3.786, 2.13, 10.99], [5.27, 2.478, 10.427], [6.929, 8.434, 12.7], [5.891, 5.716, 7.372], [1.317, 1.88, 8.672], [0.708, 3.971, 7.176], [5.963, 10.297, 9.666], [5.253, 5.333, 11.618], [0.189, 0.71, 8.83], [9.818, 6.382, 7.84], [3.727, 2.674, 13.456], [0.458, 9.828, 7.997], [9.933, 0.17, 5.705], [6.282, 1.192, 10.523], [9.016, 1.282, 6.421], [1.821, 6.75, 17.241], [6.062, 6.858, 6.198], [10.417, 0.516, 10.424], [9.345, 1.273, 8.042], [4.539, 5.926, 8.264], [3.488, 7.576, 10.076], [2.402, 7.455, 7.733], [8.688, 7.31, 11.09], [9.585, 5.311, 5.53], [0.928, 10.421, 11.596], [3.589, 5.351, 11.506], [4.741, 8.423, 7.785], [3.773, 8.746, 12.467], [6.627, 1.976, 14.344], [5.104, 2.772, 8.886], [7.094, 7.815, 11.239], [5.697, 9.625, 5.707], [1.774, 3.389, 8.241], [0.668, 5.868, 11.382], [5.662, 4.224, 6.772], [5.992, 5.339, 13.107], [3.788, 7.325, 8.54], [6.951, 9.075, 10.154], [3.937, 4.308, 24.011], [7.438, 9.56, 24.029], [5.687, 1.643, 22.914], [7.437, 0.528, 22.637], [2.086, 7.17, 20.634], [6.367, 0.688, 13.494], [5.689, 8.266, 24.398], [3.938, 3.055, 22.426], [7.441, 8.31, 22.444], [7.419, 4.724, 18.758], [4.055, 7.219, 18.88], [5.685, 5.455, 24.444], [5.684, 0.209, 24.45], [4.047, 1.963, 18.784], [5.704, 1.892, 20.796], [2.374, 5.916, 19.017], [3.951, 8.601, 20.31], [5.687, 5.936, 19.153], [5.745, 7.176, 20.796], [3.937, 0.527, 22.629], [9.155, 5.912, 19.022], [0.473, 3.447, 20.354], [3.937, 9.562, 24.026], [0.437, 0.529, 22.63], [0.437, 4.309, 24.016], [7.44, 3.333, 20.341], [3.94, 8.307, 22.443], [5.684, 0.654, 19.192], [7.436, 4.308, 24.015], [9.147, 3.938, 16.222], [2.187, 0.212, 24.447], [7.502, 1.618, 15.696], [0.025, 7.536, 18.565], [2.237, 4.446, 20.546], [2.189, 6.898, 22.923], [9.184, 3.016, 24.39], [7.478, 10.004, 18.644], [9.113, 1.93, 20.731], [3.945, 3.303, 20.296], [0.4, 8.64, 20.323], [9.19, 8.268, 24.4], [7.46, 8.584, 20.318], [7.261, 2.065, 18.733], [5.337, 2.652, 15.157], [7.438, 5.783, 22.631], [9.186, 1.646, 22.918], [2.208, 9.684, 20.537], [9.189, 6.899, 22.924], [2.189, 5.456, 24.444], [9.146, 9.728, 20.564], [7.408, 7.282, 18.776], [9.208, 7.162, 20.727], [2.234, 1.907, 20.736], [2.188, 3.016, 24.382], [0.433, 3.056, 22.432], [9.188, 0.211, 24.451], [2.187, 1.645, 22.913], [7.437, 3.056, 22.429], [3.985, 4.708, 18.734], [9.187, 5.456, 24.444], [0.439, 5.781, 22.63], [0.483, 4.854, 18.738], [0.438, 8.306, 22.442], [9.218, 0.72, 19.076], [0.437, 9.563, 24.025], [5.688, 6.898, 22.923], [5.686, 3.014, 24.383], [2.231, 0.652, 19.062], [0.455, 2.117, 18.875], [5.691, 4.445, 20.575], [3.939, 5.781, 22.626], [2.187, 8.268, 24.396], [8.625, 0.795, 15.901], [0.51, 2.902, 16.842], [3.989, 9.995, 18.77], [5.116, 9.323, 14.01], [8.894, 10.262, 15.073], [9.384, 1.076, 16.994], [8.95, 6.209, 16.887], [0.966, 9.747, 14.894], [8.331, 10.14, 12.802], [0.428, 10.103, 18.882], [8.456, 8.471, 16.768], [0.72, 7.528, 17.274], [6.229, 7.998, 15.787], [5.732, 9.706, 20.585], [9.182, 4.462, 20.515], [2.822, 1.011, 15.965], [7.812, 5.45, 14.966], [3.039, 2.409, 15.717], [3.301, 0.064, 15.154], [4.01, 2.583, 14.762], [8.749, 5.205, 16.006], [6.913, 3.495, 16.942], [0.205, 8.288, 16.301], [5.977, 6.87, 16.285], [7.422, 3.175, 13.594], [1.886, 0.813, 16.942], [5.731, 5.788, 16.897]]}, "run_times": ["melt and quench of 2 cells with the learned potential PET-MAD, 64 runs (171 atoms): 2,069 to 6,524 s each on 4 vCPUs (AMD EPYC, Intel Xeon).", "r²SCAN relaxation, 128 runs (171 atoms): 123 to 849 s each on 16 vCPUs (AMD EPYC, Intel Xeon).", "HSE06 single point, 4 runs (171 atoms): 473 to 707 s each on 16 vCPUs (AMD EPYC)."]}